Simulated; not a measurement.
{"property": "formation energy and charge levels of a defect in a 2D semiconductor or insulator", "host": "monolayer arsenene (buckled honeycomb)", "formula": "As", "defect": "the atoms of OH on a site of As", "symbol": "OH_As", "series": ["Groups on a site of As, in monolayer arsenene, with what is put in changing", "Monolayers with OH on the site of an atom, with the host changing"], "method": "Plane-wave PAW DFT in our DFT code, on a free-standing monolayer that repeats only in its plane, with no symmetry and no vibrations. r²SCAN+rVV10 made 120 rough relaxations in a cell of 32 sites at one k-point, from different sites, remade bonds, random moves and net spins, and from the lowest neutral shapes among 120 relaxations in the learned potential PET-MAD and in another. r²SCAN+rVV10 relaxed the lowest few at each charge in the main cell of 72 sites at Γ, and HSE06, which has no dispersion here, relaxed the lowest few of those, and each charge's shape at the next. r²SCAN+rVV10 also tried HSE06's lowest. rev-vdW-DF2 relaxed only r²SCAN+rVV10's lowest, or failing that HSE06's. Each of these three functionals has its own lattice, which is held. Forces were brought under 0.025 eV/Å. The charges from −2 to +2 were tried. The screened hybrid is a single point on HSE06's structure. It is r²SCAN with a share of exact exchange that follows the sheet's calculated screening, from 8% at short range to 100% at long range. Spin–orbit coupling is only in the values that name it, which are single points with any moment along the normal. Each listed charge's lowest state in the main cell was tested by our DFT code's search for lower electronic states. A charged cell is corrected to a lone defect by our own form of the dielectric-slab correction (after Komsa and others, Phys. Rev. X 4, 031044), with r²SCAN+rVV10's static polarisabilities and the far atoms' potentials. The large cell has 162 sites. VASP 6.6.1 repeated r²SCAN+rVV10's structures as single points.", "lab_check_and_known_error": "This kind missed its lab check for levels, sites and ionisation energies, and passed it for the type of doping. The levels were measured by tunnelling in Mo and W dichalcogenides on substrates, while these sheets are free, and are themselves uncertain by 0.1 to 0.35 eV. With spin–orbit shifts added, HSE06's one-electron levels missed 21 measured depths by 0.30 eV on average (14% of the gap, against a mark of 10%), mostly by being shallower, and ordered 87% of clearly different pairs rightly. Its charge transition levels missed 12 by 0.29 eV (15%), the screened hybrid's by 0.27 (14%), and both ordered only 55% rightly. HSE06 had the measured type of doping in 24 of 26 cases, and the site, shape or spin in 10 of 14, some of them measured on thicker crystals, and two hosts' ionisation energies missed by 3% on average. Before doubtful measurements were set aside those were 25 of 29, 10 of 15 and, for three hosts, 6%. No formation energy was checked against a measurement. In r²SCAN+rVV10, and mostly in Mo and W dichalcogenides, a cell about twice as large moved formation energies and levels by 0.02 eV on average (under 1% of the mean energy or gap), though a shallow carrier's can move by 0.2. In that functional VASP repeated 49 formation energies to 0.02 eV on average (0.7% of their mean size), and 99 levels to under 0.01 eV (0.3% of the gap). In 59 cases from across this kind, a search with three times the starts found an HSE06 state that was over 0.1 eV lower (4% of a typical gap) at 10 of 195 charges, by up to 0.85 eV, though at none in a Mo or W dichalcogenide.", "definitions": "A defect counts as named while its guests stay near their sites and no other atom leaves its own by most of a bond. Other defects of the same atoms, such as swaps, weren't searched in full. Charge transition levels are thermodynamic, between the lowest shapes and spins found at each charge, and include the weakly screened energy of charging a sheet in vacuum. Of the band gaps, only the screened hybrid's and G₀W₀'s have that energy too, so a level just beyond another method's edge (a negative depth) can be inside a free sheet's gap. The screened hybrid's depths can be a few tenths of an eV too large, as its gap is mostly wider than G₀W₀'s and lacks spin–orbit coupling. A substrate or a dielectric would narrow the gap, and make donors and acceptors shallower. A carrier spreads over the cell if its mean weight on the outer half of the atoms is over 60% of that on all. A charge that is only such a carrier isn't counted, and a method that doesn't hold a charge has no value for its levels. A defect that is positive at mid-gap acts as a donor, and one that is negative as an acceptor, while a neutral one may still be a deep trap. There two charges are given where a level lies within 0.1 eV, and a neutral defect's spread carrier counts as given up. The screening length is 2π times the in-plane polarisability. One-electron levels are Kohn–Sham eigenvalues above that method's valence band, aligned by the far atoms with no charge correction. They're among the ten bands on either side of the last filled one, less those that spread over the cell. Without spin or spin–orbit coupling each holds two electrons. HSE06's solid reservoirs have r²SCAN+rVV10's cells, which are scaled to its own minimum unless they hold layers, chains or molecules. In a limit that is rich in one of the host's elements, the monolayer sets the other's, and no further compound is considered. A method in which the monolayer is unstable against its elements has no such limits. Heights count from the bent sheet, and nearest atoms are in Å from the defect's middle, with z along the normal. Moments are Hirshfeld's. A small v is a vacancy.", "notes": ["In HSE06 the level to the charge +2 lies well inside the valence band, and isn't listed.", "In HSE06 the level to the charge -2 lies well inside the conduction band, and isn't listed."], "host_values": {"lattice_constants_Å": {"HSE06": [3.566], "r²SCAN+rVV10": [3.562], "rev-vdW-DF2": [3.593]}, "bonds_in_HSE06_Å": {"As–As": [2.47]}, "band_gap_eV": {"HSE06": 2.27, "screened hybrid": 3.08, "r²SCAN+rVV10": 1.92, "rev-vdW-DF2": 1.56, "r²SCAN+rVV10 with spin–orbit coupling": 1.8, "G₀W₀ from r²SCAN, on HSE06's structure": 3.05}, "valence_band_from_the_vacuum_eV": {"HSE06": -5.86, "screened hybrid": -6.29, "r²SCAN+rVV10": -5.67, "rev-vdW-DF2": -5.49, "r²SCAN+rVV10 with spin–orbit coupling": -5.54}, "static_screening_length_in_r²SCAN+rVV10_Å": 25.6}, "formation_energy_when_neutral_eV": {"caution": "Some of these results are doubtful; see the notes after them.", "from O₂ gas, H₂ gas and solid As (R-3m)": {"HSE06": -0.57, "r²SCAN+rVV10": -0.81, "rev-vdW-DF2": -0.92, "r²SCAN+rVV10 in the large cell": -0.74, "r²SCAN+rVV10 in VASP": -0.81}, "with As from the monolayer itself": {"HSE06": -0.59, "r²SCAN+rVV10": -0.72, "rev-vdW-DF2": -0.8}, "notes_on_the_results": {"caution": ["The defect overlaps its images, so this value depends on the cell's size. In r²SCAN+rVV10 it moves by +0.14 eV from Γ to the zone's boundary. The defect bends or strains the whole cell, so its energies depend on the cell's size, and a substrate would change them."]}}, "charge_with_the_Fermi_level_at_mid_gap": {"HSE06": "0", "screened hybrid": "0", "r²SCAN+rVV10": "0", "rev-vdW-DF2": "0"}, "charges_stable_within_the_gap": {"HSE06": [0, -1], "screened hybrid": [1, 0, -1]}, "charge_transition_levels": [{"transition": "(+1/0)", "caution": "Some of these results are doubtful; see the notes after them.", "from_the_vacuum_eV": {"HSE06": -6.04, "screened hybrid": -6.12, "r²SCAN+rVV10": -6.05, "rev-vdW-DF2": -5.91, "r²SCAN+rVV10 with spin–orbit coupling": -6.04, "r²SCAN+rVV10 in the large cell": -6.07, "r²SCAN+rVV10 in VASP": -6.04}, "above_the_valence_band_eV": {"HSE06": -0.19, "screened hybrid": 0.17, "r²SCAN+rVV10": -0.38, "rev-vdW-DF2": -0.42, "r²SCAN+rVV10 with spin–orbit coupling": -0.49, "r²SCAN+rVV10 in the large cell": -0.41}, "below_the_conduction_band_eV": {"HSE06": 2.46, "screened hybrid": 2.91, "r²SCAN+rVV10": 2.3, "rev-vdW-DF2": 1.98, "r²SCAN+rVV10 with spin–orbit coupling": 2.29, "r²SCAN+rVV10 in the large cell": 2.33}, "notes_on_the_results": {"caution": ["In HSE06 at the charge 0 the group has parted, so this level includes breaking its bond."]}}, {"transition": "(0/-1)", "caution": "Some of these results are doubtful; see the notes after them.", "from_the_vacuum_eV": {"HSE06": -3.99, "screened hybrid": -4.05, "r²SCAN+rVV10": -4.03, "rev-vdW-DF2": -4.04, "r²SCAN+rVV10 with spin–orbit coupling": -4.04, "r²SCAN+rVV10 in the large cell": -4.01, "r²SCAN+rVV10 in VASP": -4.05}, "above_the_valence_band_eV": {"HSE06": 1.87, "screened hybrid": 2.25, "r²SCAN+rVV10": 1.64, "rev-vdW-DF2": 1.46, "r²SCAN+rVV10 with spin–orbit coupling": 1.51, "r²SCAN+rVV10 in the large cell": 1.66}, "below_the_conduction_band_eV": {"HSE06": 0.41, "screened hybrid": 0.83, "r²SCAN+rVV10": 0.28, "rev-vdW-DF2": 0.11, "r²SCAN+rVV10 with spin–orbit coupling": 0.29, "r²SCAN+rVV10 in the large cell": 0.26}, "notes_on_the_results": {"caution": ["In HSE06 at the charge 0 the group has parted, so this level includes breaking its bond."]}}], "agreement_of_the_methods": "HSE06, r²SCAN+rVV10 and rev-vdW-DF2 agree on the sign of the formation energy from the elements, and span 0.35 eV, or 38% of the largest. HSE06, screened hybrid, r²SCAN+rVV10 and rev-vdW-DF2 agree on its charge at mid-gap. From the vacuum, the 4 functionals' (+1/0) levels span 0.21 eV, or 9% of HSE06's gap. From the vacuum, the 4 functionals' (0/-1) levels span 0.06 eV, or 3% of HSE06's gap.", "states": [{"charge": 1, "method": "HSE06", "net_spin_μB": 1, "structure": "One O lies 0.41 Å inwards and 0.59 Å sideways from a site of As, with 1 H at 0.98 Å and 2 As at 2.02 Å. From it, that site's other neighbours are 1 As at 3.27 Å. One H lies 0.40 Å inwards and 0.39 Å sideways from a site of As, with 1 O at 0.98 Å. The sheet bends by 0.2 Å across the cell.", "largest_moments_μB": ["As 0.55", "As 0.06", "As 0.06"], "Bader_charges_e": ["O -1.18", "H +0.57"], "one_electron_levels_in_the_gap_eV": {"HSE06": ["1.61: up, empty, 89% on As, 8% on O", "0.80: down, empty, 85% on As, 11% on H", "1.79: down, empty, 91% on As, 6% on O"], "r²SCAN+rVV10 with spin–orbit coupling": ["0.30: empty", "1.09: empty", "1.25: empty"]}, "charge_correction_eV": 0.7, "nearest_atoms": ["O 0.42 0.24 0.25", "H -0.42 -0.24 0.22", "As 1.78 -0.94 -0.67", "As 0.08 2.01 -0.67", "As -2.19 -1.26 -1.02", "As 3.54 -0.01 0.76", "As 1.76 3.07 0.76", "As -3.67 -0.11 0.52", "As -1.92 -3.12 0.52", "As -1.82 2.89 0.68", "As 1.59 -3.02 0.68", "As 3.56 2.05 -0.60"], "next_states_found": [{"higher_by_eV": {"HSE06": 0.0}, "net_spin_μB": 1, "structure": "One O lies 0.27 Å inwards and 0.53 Å sideways from a site of As, with 1 H at 0.97 Å and 2 As at 2.02 Å. From it, that site's other neighbours are 1 As at 3.21 Å. One H lies 0.65 Å outwards and 0.80 Å sideways from a site of As, with 1 O at 0.97 Å. The sheet bends by 0.2 Å across the cell."}, {"higher_by_eV": {"HSE06": 0.12}, "net_spin_μB": 1, "structure": "One O lies 0.90 Å outwards and 0.77 Å sideways from a site of As, with 1 H at 0.96 Å and 1 As at 1.80 Å. From it, that site's other neighbours are 2 As at 3.59 Å. One H lies 1.69 Å outwards and 1.31 Å sideways from a site of As, with 1 O at 0.96 Å. The sheet bends by 0.3 Å across the cell."}]}, {"charge": 0, "method": "HSE06", "net_spin_μB": 0, "structure": "One O lies 0.40 Å inwards and 0.61 Å sideways from a site of As, with 2 As at 1.84 Å. From it, that site's other neighbours are 1 As at 3.65 Å. One H lies 1.64 Å inwards and 1.08 Å sideways from a site of As, with 1 As at 1.52 Å. Around a taken site of As, As–As has closed from 3.57 to 3.07 Å. The sheet bends by 0.6 Å across the cell.", "Bader_charges_e": ["O -1.19", "H -0.23"], "one_electron_levels_in_the_gap_eV": {"HSE06": [], "r²SCAN+rVV10 with spin–orbit coupling": []}, "nearest_atoms": ["O 0.00 -0.84 0.13", "H 0.00 0.84 -1.30", "As 0.00 2.31 -1.70", "As -1.54 -1.43 -0.70", "As 1.54 -1.43 -0.70", "As 1.67 2.89 0.02", "As -1.67 2.89 0.02", "As 1.78 -3.36 0.81", "As -1.78 -3.36 0.81", "As -3.34 -0.15 0.52", "As 3.34 -0.15 0.52", "As 0.00 -4.48 -0.48", "As 3.57 1.75 -1.07", "As -3.57 1.75 -1.07"], "next_states_found": [{"higher_by_eV": {"HSE06": 0.17}, "net_spin_μB": 0, "structure": "One O lies 0.90 Å outwards and 0.98 Å sideways from a site of As, with 1 H at 0.97 Å and 1 As at 1.81 Å. From it, that site's other neighbours are 2 As at 3.56 Å. One H lies 0.68 Å outwards and 0.06 Å sideways from a site of As, with 1 O at 0.97 Å. Around a taken site of As, As–As has closed from 3.57 to 2.82 Å. The sheet bends by 0.4 Å across the cell."}, {"higher_by_eV": {"HSE06": 0.34}, "net_spin_μB": 0, "structure": "One O lies 0.65 Å inwards and 0.53 Å sideways from a site of As, with 1 H at 1.04 Å and 2 As at 1.99 Å. From it, that site's other neighbours are 1 As at 3.10 Å. One H lies 0.86 Å inwards and 0.48 Å sideways from a site of As, with 1 O at 1.04 Å. The sheet bends by 0.2 Å across the cell."}]}, {"charge": -1, "method": "HSE06", "net_spin_μB": 1, "structure": "One O lies 0.65 Å outwards and 0.79 Å sideways from a site of As, with 1 H at 0.97 Å and 1 As at 1.81 Å. From it, that site's other neighbours are 2 As at 3.47 Å. One H lies 0.32 Å outwards and 0.09 Å sideways from a site of As, with 1 O at 0.97 Å. The sheet bends by 0.3 Å across the cell.", "largest_moments_μB": ["As 0.36", "As 0.35"], "Bader_charges_e": ["O -1.20", "H +0.57"], "one_electron_levels_in_the_gap_eV": {"HSE06": ["0.28: up, filled, 96% on As", "0.96: up, filled, 96% on As", "0.83: down, filled, 91% on As, 7% on H", "1.95: down, empty, 96% on As"], "r²SCAN+rVV10 with spin–orbit coupling": ["0.21: filled", "0.60: filled", "0.87: filled", "1.50: empty"]}, "charge_correction_eV": 0.73, "nearest_atoms": ["O -0.01 0.44 1.55", "H 0.01 -0.44 1.16", "As 0.00 1.57 0.14", "As 1.80 -1.40 -0.77", "As -1.81 -1.41 -0.77", "As -1.87 2.85 1.13", "As 1.87 2.85 1.12", "As -3.44 -0.42 0.78", "As 3.44 -0.42 0.78", "As 1.76 -3.41 0.60", "As -1.76 -3.41 0.60"], "next_states_found": [{"higher_by_eV": {"HSE06": 0.15}, "net_spin_μB": 1, "structure": "One O lies 0.75 Å outwards and 0.71 Å sideways from a site of As, with 1 H at 0.96 Å and 1 As at 1.81 Å. From it, that site's other neighbours are 2 As at 3.51 Å. One H lies 1.53 Å outwards and 1.24 Å sideways from a site of As, with 1 O at 0.96 Å. The sheet bends by 0.3 Å across the cell."}]}], "lowest_neutral_shapes_of_the_search": [{"method": "r²SCAN+rVV10, roughly, in the small cell", "above_the_lowest_eV": 0.0, "net_spin_μB": 0, "structure": "One O lies 0.25 Å inwards and 0.60 Å sideways from a site of As, with 2 As at 1.85 Å. From it, that site's other neighbours are 1 As at 3.67 Å. One H lies 1.73 Å inwards and 1.06 Å sideways from a site of As, with 1 As at 1.52 Å. Around a taken site of As, As–As has closed from 3.56 to 3.03 Å. The sheet bends by 0.3 Å across the cell."}, {"method": "r²SCAN+rVV10, roughly, in the small cell", "above_the_lowest_eV": 0.04, "net_spin_μB": 0, "structure": "One O lies 0.89 Å outwards and 0.97 Å sideways from a site of As, with 1 H at 0.97 Å and 1 As at 1.82 Å. From it, that site's other neighbours are 2 As at 3.53 and 3.58 Å. One H lies 0.73 Å outwards from a site of As, with 1 O at 0.97 Å. Around a taken site of As, As–As has closed from 3.56 to 3.05 Å. The sheet bends by 0.2 Å across the cell."}, {"method": "r²SCAN+rVV10, roughly, in the small cell", "above_the_lowest_eV": 0.05, "net_spin_μB": 0, "structure": "One O lies 0.82 Å outwards and 0.83 Å sideways from a site of As, with 1 H at 0.97 Å and 1 As at 1.82 Å. From it, that site's other neighbours are 2 As at 3.40 Å. One H lies 1.58 Å beyond the sheet's outer plane of atoms, leaning from its nearest atom, with 1 O at 0.97 Å. Around a taken site of As, As–As has closed from 3.56 to 2.99 Å. The sheet bends by 0.2 Å across the cell."}, {"method": "r²SCAN+rVV10, roughly, in the small cell", "above_the_lowest_eV": 0.11, "net_spin_μB": 0, "structure": "One O lies 0.57 Å inwards and 0.75 Å sideways from a site of As, with 2 As at 1.84 and 1.86 Å. From it, that site's other neighbours are 1 As at 2.82 Å. One H lies 0.47 Å outwards and 1.23 Å sideways from a site of As, with 1 As at 1.51 Å. Around a taken site of As, As–As has closed from 3.56 to 3.13 Å. The sheet bends by 0.2 Å across the cell."}], "run_times": ["r²SCAN+rVV10 single point in our DFT code (32 atoms): 14 s on 4 vCPUs (AMD EPYC).", "r²SCAN+rVV10 rough relaxations of the search, up to eight in turn, in our DFT code, 24 runs (33 atoms): 39 to 765 s each on 4 vCPUs (AMD EPYC 9755).", "relaxations with a learned potential, and not DFT (33 atoms): 3 s on one shared H100.", "relaxations with the learned potential PET-MAD, and not DFT (33 atoms): 113 s on 16 vCPUs (Intel Xeon).", "r²SCAN+rVV10 single point in our DFT code, 7 runs (72 to 73 atoms): 27 to 151 s each on 16 vCPUs (AMD EPYC, AMD EPYC 9755, Intel Xeon 6975P-C).", "r²SCAN+rVV10 relaxation in our DFT code, 22 runs (73 atoms): 141 to 598 s each on 16 vCPUs (AMD EPYC 9755, Intel Xeon 6975P-C).", "HSE06 single point in our DFT code (72 atoms): 10 s on one H200.", "HSE06 relaxation in our DFT code, 20 runs (73 atoms): 14 to 42 s each on one H100.", "HSE06 search for a lower electronic state in our DFT code, 6 runs (73 atoms): 34 to 47 s each on one H100.", "r²SCAN+rVV10 search for a lower electronic state in our DFT code, 6 runs (73 atoms): 193 to 284 s each on 16 vCPUs (AMD EPYC 9755, Intel Xeon 6975P-C).", "screened hybrid single point in our DFT code (72 atoms): 25 s on one H100.", "screened hybrid single point with a search for a lower electronic state in our DFT code, 5 runs (73 atoms): 43 to 95 s each on one H100.", "rev-vdW-DF2 single point in our DFT code (72 atoms): 40 s on 16 vCPUs (Intel Xeon).", "rev-vdW-DF2 relaxation with a search for a lower electronic state in our DFT code, 5 runs (73 atoms): 110 to 410 s each on 16 vCPUs (AMD EPYC 9755).", "r²SCAN+rVV10 spin–orbit single point in our DFT code (72 atoms): 17 s on one H200.", "r²SCAN+rVV10 spin–orbit single point with a search for a lower electronic state in our DFT code, 5 runs (73 atoms): 11 to 29 s each on one H100.", "r²SCAN+rVV10 single point in our DFT code (162 atoms): 14 s on one H200.", "r²SCAN+rVV10 relaxation in our DFT code, 5 runs (163 atoms): 23 to 77 s each on one H100."]}